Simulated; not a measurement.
{"formula": "MgGaAlO4", "space_group": "Imma", "property": "refractive index and optical absorption", "method": {"name": "r²SCAN by independent particles, moved to HSE06's gap, without excitons, local fields, phonons or spin–orbit coupling", "program": "dft", "known_error": "In our tests on 54 crystals with direct gaps over 1.2 eV, it missed the refractive index measured below the gap by 3% on average, while Abbe numbers were about a quarter too high, and absorption near the edge was often only half the measured."}, "notes": ["The remaining notes are on the crystal's structure and ground state.", "The gap in r²SCAN is typically 20 to 30% too narrow, by our tests."], "caution": "The crystal's structure or ground state is in some doubt; see the notes after the results.", "structure": {"cell": {"a": 5.724, "b": 5.784, "c": 8.156}, "sites": [["Mg", "4c", 0.25, 0.25, 0.25], ["Ga", "4e", 0, 0.25, 0.635], ["Al", "4a", 0, 0, 0], ["O", "8h", 0, 0.0073, 0.2308], ["O", "8i", 0.2289, 0.25, 0.9993]], "relaxed_in": "r²SCAN", "starting_structure": "a calculated one from the Alexandria database"}, "values": {"refractive_index_at_long_wavelengths": 1.75, "electronic_permittivity": 3.05, "refractive_index_at_589_nm": 1.77, "refractive_index_at_589_nm_by_polarisation": {"along a": 1.77, "along b": 1.76, "along c": 1.77}, "birefringence_at_long_wavelengths": 0.01, "birefringence_at_589_nm": 0.012, "abbe_number": 58, "onset_of_direct_absorption_at_1_per_μm_eV": 5.35, "onset_above_band_gap_eV": 0.06, "onset_of_direct_absorption_at_10_per_μm_eV": 6.14, "direct_absorption_at_589_nm_per_μm": 0, "efficiency_of_an_ideal_solar_cell_0.5_μm_thick_by_direct_absorption_percent": 0.0}, "ground_state": {"method": "r²SCAN", "program": "dft", "energy_above_hull_meV_per_atom": 18, "magnetic_order": "none"}, "notes_on_the_results": {"notes": ["Every transition is moved up by 1.10 eV, which makes the least direct gap 5.30 eV, as in HSE06. That is also its band gap, to within 0.02 eV.", "The transition across r²SCAN's least direct gap, at Γ, is allowed: its Kane energy 2|p|²/m is 2.68 eV, as a mean over polarisations (8.0 along a, 0.00 along b and 0.00 along c).", "Some polarisation reaches 1 per μm at 5.31 eV, and at 5.52 eV all of them do, a spread of 0.21 eV. By axis, it is first reached at 5.31 eV along a, 5.52 eV along b and 5.51 eV along c.", "Up to 12 eV, the mean ε₂, smoothed by 0.1 eV, has a peak of 2.6 at 9.2 eV.", "The onsets share the error of HSE06's gap. In our tests on crystals other than halides to which it gave 4 to 6 eV, HSE06 missed 14 measured band gaps by 0.4 eV on average, nearly always too narrow, and 28 edges of absorption by as much, either way.", "The remaining notes are on the crystal's structure and ground state.", "The crystal lies 18 meV per atom above another structure of this formula, one from OQMD in space group P4_122."]}, "run_times": {"this_property": ["HSE06 single point with band energies (14 atoms, 48 k-points, bands at 3 k-points): 13 s on 16 vCPUs (AMD EPYC).", "r²SCAN single point with independent-particle optics (14 atoms, 5×5×5 k-mesh, 84 bands, k·p interpolation between the k-points): 37 s on 4 vCPUs (AMD EPYC).", "r²SCAN single point with independent-particle optics (14 atoms, 5×5×5 k-mesh, 1 k-point for the optics, 22 empty bands): 13 s on 4 vCPUs (AMD EPYC).", "Together these used 6.8 vCPU-minutes."]}}